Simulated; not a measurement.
{"formula": "Ba2IrAgC", "space_group": "P4/mmm", "property": "plasma frequency and Fermi velocity", "method": {"name": "r²SCAN", "program": "The DFT code and BoltzTraP2 26.3.1", "known_error": "In our tests on 28 metals, its plasma frequencies missed the measured ones by 13% in the median and were mostly too high, most of all in the magnets Fe and FeSn, at 1.7 and 2.6 times the measured."}, "notes": ["BoltzTraP2 interpolated the bands from 165 irreducible k-points. The sums over the Fermi surface are at 300 K, without spin–orbit coupling. The plasma frequency is Drude's, unscreened. All electrons are taken to have one mean free path λ, which isn't calculated. Correlations that make electrons heavier are left out."], "structure": {"cell": {"a": 5.874, "c": 3.864}, "sites": [["Ba", "2e", 0, 0.5, 0.5], ["Ir", "1a", 0, 0, 0], ["Ag", "1c", 0.5, 0.5, 0], ["C", "1b", 0, 0, 0.5]], "relaxed_in": "r²SCAN", "starting_structure": "a calculated one from the Alexandria database"}, "values": {"plasma_frequency_eV": 3.86, "rms_fermi_velocity_1e5_m_per_s": 5.47, "resistivity_times_mean_free_path_1e-16_ohm_m2": 19.7, "lowest_plasma_frequency_eV": 2.38, "highest_plasma_frequency_eV": 5.79, "resistivity_times_mean_free_path_along_best_axis_1e-16_ohm_m2": 9.66, "resistivity_times_mean_free_path_along_worst_axis_1e-16_ohm_m2": 41.1}, "ground_state": {"method": "r²SCAN", "program": "dft", "energy_above_hull_meV_per_atom": 34, "magnetic_order": "none"}, "notes_on_the_results": {"notes": ["The plasma frequency is 2.38 eV in the ab plane and 5.79 along c, with a root mean square of 3.86. On their own k-mesh, these sums have 0.51 states per eV and atom at the Fermi level.", "The resistivity times λ is 41.1 × 10⁻¹⁶ Ω m² in the ab plane and 9.66 along c, with a harmonic mean of 19.7."]}, "run_times": {"this_property": ["r²SCAN single point with band energies, 3 runs (5 atoms, 320 k-points): from 17 s (bands at 165 k-points) to 55 s (bands at 320 k-points) on 4 vCPUs (Intel Xeon), summing to 95 s.", "BoltzTraP2, band interpolation and Boltzmann transport, 2 runs (5 atoms, 4 bands): 3 s (165 irreducible k-points) and 4 s (69 irreducible k-points) on 4 vCPUs (AMD EPYC).", "Together these used 6.8 vCPU-minutes."]}}